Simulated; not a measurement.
{"formula": "Rb2PuZrTe4", "space_group": "P2/m", "property": "electric field gradients and quadrupole couplings", "method": {"name": "r²SCAN+rVV10", "program": "dft", "known_error": "In our tests on 74 crystals, none a known magnet or with a U, 83 quadrupole couplings lay typically 10% from the measured ones, but small ones can be far off, and in four salts with nearly degenerate d orbitals Fe's Mössbauer splittings were mostly 1.6 to 3 times too large."}, "notes": ["The gradients are for atoms at rest. Vzz is the tensor's principal value of largest size. A coupling is the size of eQVzz/h, for the isotope's tabulated quadrupole moment Q (Stone, IAEA, INDC(NDS)-0833, 2021). A site's number counts its element's sites in the structure's order.", "Spin–orbit coupling is left out, which can move the gradients at and beside Pu and Te. In our tests it moved some heavy elements' by next to nothing, and Bi's in Bi₂Se₃ by over half.", "The gradients are those of the magnetic state, whose order, uneven filling of the orbitals or slight distortion can give a site a gradient or an asymmetry that the structure's symmetry forbids. Where it makes a site's atoms differ, the largest is given. An NQR line leaves out the hyperfine field of that order, which would split it.", "The remaining notes are on the crystal's structure and ground state.", "A partly filled 5f shell has several states in r²SCAN, and a calculation can end in one that is up to 0.1 eV per atom above the lowest, with another gap and another ranking of the magnetic orders. In our tests, r²SCAN's volumes for metals with moments on plutonium ran from 6% too small to 10% too large.", "The ground state's moments on plutonium are the spins alone, without the orbital moments that spin–orbit coupling brings. The real moments on plutonium, and their order, may be quite different, and in many such metals they vanish.", "DFT can miss strong correlation in the 5f bands of plutonium, so the real states at the Fermi level may be quite different.", "r²SCAN+rVV10 can give a metal moments that are too large, or that the real one lacks, and can choose the wrong order."], "caution": "Some of these results are doubtful; see the notes after them.", "structure": {"cell": {"a": 7.624, "b": 4.386, "c": 8.874, "beta": 106.39}, "sites": [["Rb", "1a", 0, 0, 0], ["Rb", "1e", 0.5, 0.5, 0], ["Pu", "1f", 0, 0.5, 0.5], ["Zr", "1g", 0.5, 0, 0.5], ["Te", "2m", 0.2517, 0, 0.7047], ["Te", "2n", 0.2827, 0.5, 0.3027]], "relaxed_in": "r²SCAN+rVV10", "starting_structure": "a calculated one from the Alexandria database"}, "values": {"sites": {"Rb1": {"Vzz_1e21_V_per_m2": -3.62, "asymmetry": 0.26, "Vzz_axis": "at 44° to its shortest bond (to Te)", "isotope": "87Rb", "quadrupole_coupling_size_MHz": 11.7, "highest_NQR_line_MHz": 5.91}, "Rb2": {"Vzz_1e21_V_per_m2": -4.29, "asymmetry": 0.21, "Vzz_axis": "at 44° to its shortest bond (to Te)", "isotope": "87Rb", "quadrupole_coupling_size_MHz": 13.9, "highest_NQR_line_MHz": 6.98}, "Pu": {"Vzz_1e21_V_per_m2": null}, "Zr": {"Vzz_1e21_V_per_m2": -2.66, "asymmetry": 0.07, "isotope": "91Zr", "quadrupole_coupling_size_MHz": 11.3, "highest_NQR_line_MHz": 3.4}, "Te1": {"Vzz_1e21_V_per_m2": 9.59, "asymmetry": 0.07}, "Te2": {"Vzz_1e21_V_per_m2": -10.7, "asymmetry": 0.36}}}, "ground_state": {"method": "r²SCAN+rVV10", "program": "dft", "energy_above_hull_meV_per_atom": 24, "magnetic_order": "ferromagnetic", "kind_of_order_is_decided_in_this_method": false}, "notes_on_the_results": {"notes": ["In 10²¹ V/m², Vzz comes out as −18.2 (asymmetry 0.02) at Pu. That isn't given as a value, since the f shell may be partly filled, and this calculation can't be relied on for which of its orbitals are filled.", "At Zr, Te1 and Te2, a coarser mesh of k-points may change the gradient by up to a quarter, or by 0.04 × 10²¹ V/m² where it is small.", "The remaining notes are on the crystal's structure and ground state.", "The magnetic order is undecided, since the lowest states are too close to rank with confidence."]}, "run_times": {"this_property": ["r²SCAN+rVV10 single point with electric field gradients, 2 runs (8 atoms, spin-polarised): 2.3 min (672 k-points) and 6.0 min (1,430 k-points) on 16 vCPUs (Intel Xeon)."]}}